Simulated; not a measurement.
{"formula": "NaAuC2", "space_group": "P4/mmm", "property": "orbital make-up of the electronic states", "method": {"name": "r²SCAN, with Löwdin's projections of the states", "program": "our DFT code", "known_error": "In our tests on 61 crystals, our DFT code and VASP agreed within 0.05 eV on a centre and 1 point on a share nine times in ten, but another choice of orbitals often changes a share by 10 to 60% of itself, and typically moves a centre by 0.1 eV, or by 0.3 for an early metal's d and 0.7 for a metal's p."}, "notes": ["Our DFT code projects the states on free atoms' orbitals, made orthogonal by Löwdin's method, and our own script averages over energy, so counts and shares are approximate.", "A shell's centre is the mean energy of the middle 80% of its filled states, over all its element's atoms, and its marks are the means around their 10% and 90% points. Its count includes its share of the bonds, so a formally empty shell has one too.", "Energies are from the valence-band top, and states are counted down to −12 eV, or −17 for C 2p. A shell may have gaps between its marks, so its centre is a mean and needn't be a level. Weight in a distant band can pull a mark far out, and the centre too.", "The shares of the highest filled and the lowest empty state are means over any states that are degenerate with them. Those within 0.3 eV can differ, since a flatter band nearby can outweigh that state.", "These states are calculated without spin–orbit coupling, which would split Au 5d.", "The remaining notes are on the crystal's structure and ground state.", "In an intermetallic compound, boride, carbide or silicide of a transition metal, the gap in r²SCAN can be too wide as well as too narrow.", "With spin–orbit coupling a gap in r²SCAN is usually too narrow, so it needn't be nearer the real one than the gap without."], "structure": {"cell": {"a": 3.729, "c": 5.201}, "sites": [["Na", "1a", 0, 0, 0], ["Au", "1d", 0.5, 0.5, 0.5], ["C", "2h", 0.5, 0.5, 0.119]], "relaxed_in": "r²SCAN", "starting_structure": "a calculated one from the Materials Project"}, "values": {"filled_shells": {"Au 5d": {"electrons_per_atom": 9.5, "centre_eV": -2.79, "lower_mark_eV": -5.2, "upper_mark_eV": -1.2}, "C 2p": {"electrons_per_atom": 3.3, "centre_eV": -3.21, "lower_mark_eV": -9.1, "upper_mark_eV": -0.7}}, "shares_within_0.3_eV_of_the_valence_band_top_percent": {"C 2p": 55, "Au 5d": 36, "the rest": 9}, "shares_within_0.3_eV_of_the_conduction_band_bottom_percent": {"C 2p": 56, "Au 5d": 1, "the rest": 43}, "shares_of_the_highest_filled_state_percent": {"Au 5d": 42, "C 2p": 13, "the rest": 45}, "shares_of_the_lowest_empty_state_percent": {"C 2p": 57, "the rest": 43}}, "ground_state": {"method": "r²SCAN", "program": "our DFT code", "energy_above_hull_meV_per_atom": 367, "magnetic_order": "none"}, "notes_on_the_results": {"notes": ["The rest of the states lies in shells that aren't named, such as most elements' outer s, or in no orbital, as between the atoms. At the conduction-band bottom and highest filled state it is so large that the named shells are a poor description. Most metals' empty p shells aren't projected on, so their neighbours' counts and shares take in part of that weight."]}, "run_times": {"this_property": ["Our DFT code, r²SCAN single point with density of states (4 atoms, 245 k-points, 2,475-point k-mesh for the density of states): 6 s on 4 vCPUs (AMD EPYC)."]}}